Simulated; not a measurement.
{"formula": "CsPt(PO4)2", "space_group": "R-3", "property": "magnetic ground state among collinear orders", "method": {"name": "r²SCAN", "program": "dft", "known_error": "On oxides and halides that come out as metals without a U in our tests, it told rightly whether a magnet has a net moment or is an antiferromagnet in 25 of 44, and gave moments to 32 of 38 that have no magnetic order. Its competing phases and elements may have used any of our builds. Put on one zero, their energies agreed within 0.13 meV per atom in nine of ten, but about one magnetic run in fifty ended in another state."}, "notes": ["The moments are spins alone, and a site's is that within a sphere whose radius is about 0.4 of its atom's shortest bond.", "A label such as O1 counts that element's sites, in the structure's order.", "The values with spin–orbit coupling rest on a further run, with no atom moved and the spins started along c. All the others leave it out.", "Without a U, r²SCAN can turn an insulating oxide or halide with moments into a metal.", "r²SCAN can give a metal moments that are too large, or that the real one lacks, and can choose the wrong order."], "caution": "Some of these results are doubtful; see the notes after them.", "structure": {"cell": {"a": 4.789, "c": 27.571}, "sites": [["Cs", "3a", 0, 0, 0], ["Pt", "3b", 0, 0, 0.5], ["P", "6c", 0, 0, 0.2276], ["O", "6c", 0, 0, 0.2818], ["O", "18f", 0.017, 0.3712, 0.8751]], "relaxed_in": "r²SCAN", "starting_structure": "a calculated one from the Alexandria database"}, "values": {"magnetic_order": "ferromagnetic", "kind_of_order_is_decided_in_this_method": false, "net_moment_μB_per_formula_unit": 0.98, "magnetisation_T": 0.063, "site_moments_μB": {"Pt": 0.23, "O1": 0.07, "O2": 0.07}, "spin_polarisation_at_fermi_level_percent": -50, "whole_band_gap_of_the_insulating_spin_eV": 2.84, "with_spin_orbit": {"sizes_of_spin_moments_μB": {"Pt": 0.15}, "net_spin_moment_μB_per_formula_unit": 0.64}, "without_it_on_the_same_k_points": {"sizes_of_spin_moments_μB": {"Pt": 0.23}, "net_spin_moment_μB_per_formula_unit": 0.98}, "list_of_orders": [{"order": "spins opposed in 2/3 of the Pt–Pt pairs at 4.79 Å and 2/3 at 9.60 Å", "energy_meV_per_magnetic_atom": -2.0}, {"order": "spins opposed in none of the Pt–Pt pairs at 4.79 Å and all at 9.60 Å", "energy_meV_per_magnetic_atom": -0.2}, {"order": "parallel spins", "energy_meV_per_magnetic_atom": 0}, {"order": "spins opposed in 2/3 of the Pt–Pt pairs at 4.79 Å and 1/3 at 9.60 Å", "energy_meV_per_magnetic_atom": 2.7}]}, "ground_state": {"method": "r²SCAN", "program": "dft", "energy_above_hull_meV_per_atom": 59}, "notes_on_the_results": {"notes": ["By their coarse meshes of k-points, the list's energies can be several meV off.", "The polarisation is averaged over about 0.1 eV, and is negative since it favours the minority spin.", "The magnetic order is undecided, since the lowest states are too close to rank with confidence. One of them has opposed spins and no net moment, and the values are for another.", "This is the lowest state found from seven collinear starts. The list's distances and energies, per Pt, are from rougher runs with fewer k-points, on the structure relaxed from parallel spins. The differences below zero are too small for those runs to tell, and the lowest had no final run. The list leaves out the state without moments, which lies at +25.", "The Pt ions lie on a symmetry axis and, by a rough count from the net moment, may have their d level partly filled. Uniform strains that split it led to no clearly lower state, but no run started from a Jahn–Teller distortion that alternates from ion to ion. So r²SCAN could have missed a gap that needs such a distortion, or an order of the orbitals or charges.", "The ground state's Fermi level lies about 0.4 eV below a gap of about 2.4 eV, with 1 hole between them for every 12 atoms. It is a half-metal, with its gap in the majority spin. The polarisation's average reaches an edge of that gap, so the polarisation isn't a half-metal's 100% in the other spin, and the crystal may only be near one.", "Spin–orbit coupling takes the ground state's density of states at the Fermi level from 0.28 to 0.16 per eV per atom."]}}